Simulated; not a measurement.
{"formula": "KCuZrS3", "space_group": "Cmcm", "property": "point defect", "of": {"defect": "Zr on Cu's site"}, "method": {"name": "HSE06 supercell at one k-point, with the atoms held where r²SCAN left them after a search in PBEsol, and corrected for its size", "program": "VASP 6.6.1, with our DFT code for the band gap and the permittivities, and pydefect 0.10.1 for the correction"}, "notes": ["Charges from +3 to +1 were calculated, in a supercell of 60 atoms whose images lie 9.8 Å apart. There, at one mean-value k-point, away from Γ, VASP relaxed ten defect structures with PBEsol, and then, with r²SCAN, the best at each charge that the defect held. A relaxation stops, often at its first step in the second functional, once it is predicted to gain under 4 meV more in the first or 8 meV in the second, and that gain is counted. One that runs out of steps may have up to 50 meV left. The size correction (after Kumagai and Oba) uses a static permittivity of 7 to 56 by axis.", "VASP then ran HSE06 on four of the defect's structures and on the perfect cell, with the atoms held. Those are the states that were stable in r²SCAN or might become so, with any other spin that lay lowest in PBEsol but that neither of the two could hold, and the hybrid hasn't tested any other charge. The valence-band top is the perfect cell's highest level, moved by r²SCAN's step from its k-point to the true top, and the gap of 1.5 eV is HSE06's by our DFT code.", "Where Zr has a partly filled d or f shell, its levels are less sure, since its structures and spins come from semilocal functionals, and a hybrid too can misplace such a shell.", "Only the nearest neighbours are listed, so longer bonds may be left out.", "The remaining notes are on the crystal's structure and ground state.", "r²SCAN puts Cu's and Ag's filled d levels too high, so such a compound's gap is typically 0.6 to 1.1 eV too narrow, and can close."], "caution": "Some of these results are doubtful; see the notes after them.", "values": {"host_band_gap_eV": 1.49, "stable_charges": [3, 2, 1, 0], "further_charges_may_be_stable": true, "transition_levels": [{"charges": "+3/+2", "above_valence_band_eV": 1.0, "below_conduction_band_eV": 0.49}, {"charges": "+2/+1", "above_valence_band_eV": 1.17, "below_conduction_band_eV": 0.31}, {"charges": "+1/0", "above_valence_band_eV": null, "below_conduction_band_eV": null}]}, "structure": {"cell": {"a": 3.753, "b": 14.108, "c": 9.807}, "sites": [["K", "4c", 0, 0.2557, 0.25], ["Cu", "4c", 0, 0.5342, 0.25], ["Zr", "4a", 0, 0, 0], ["S", "4c", 0, 0.9368, 0.25], ["S", "8f", 0, 0.379, 0.5544]], "relaxed_in": "r²SCAN", "starting_structure": "a calculated one from the Materials Project"}, "ground_state": {"method": "r²SCAN", "program": "our DFT code", "energy_above_hull_meV_per_atom": 0, "magnetic_order": "none"}, "notes_on_the_results": {"notes": ["As the Fermi level rises through the gap, the defect's charge goes from +3 to +2, then +1, then 0. (+3/+2) lies 1.00 eV above the valence-band top and 0.49 eV below the conduction-band bottom. (+2/+1) lies 1.17 eV above the valence-band top and 0.31 eV below the conduction-band bottom. (+1/0) isn't settled: at a charge of 0, its electron might trap itself in so polar a crystal, and no distortion that would trap it was calculated. It isn't known whether the defect can turn negative.", "Counting from the valence-band top, the study from r²SCAN's energies, in the same gap, has (+3/+2) at 0.87 eV; (+2/+1) unsettled at 1.30 eV; (+1/0) not settled. That study's energy at a charge of +2 isn't plain r²SCAN's, whose self-interaction tends to spread a carrier. The trapped electron's energy is taken from its orbital, as calculated in the same structure without that carrier. Not all of that study's levels are settled.", "At a charge of +3, it has 4 S at 2.39 Å, where Cu had 4 S at 2.28 to 2.33 Å, and lies 0.3 Å off the site. At a charge of +2, with one unpaired electron and 38% of the atoms' spin on one Zr, it has 4 S at 2.42 Å, where Cu had 4 S at 2.28 to 2.33 Å. At a charge of +1, it has 4 S at 2.43 to 2.46 Å, where Cu had 4 S at 2.28 to 2.33 Å, and lies 0.3 Å off the site.", "With self-interaction taken out, the study in r²SCAN traps an electron 0.62 eV from the conduction-band bottom, at a charge of +2. Methods can differ by half an eV or more on such a carrier, even on one structure.", "The charge +2 is stable by only 0.08 eV, which is within this method's error, so it may not be stable at all."], "on_the_method": {"known_error": "This sort of defect wasn't checked systematically, but donors' levels deeper than 0.1 eV were 0.3 eV from measured ones on average, and anion vacancies' 0.5 eV."}}, "run_times": {"this_property": ["Our DFT code, r²SCAN single point (12 atoms, 48 k-points): 14 s on 4 vCPUs (Intel Xeon Platinum 8375C).", "Our DFT code, HSE06 single point with band energies (12 atoms, 81 k-points, bands at 2 k-points): 2.0 min on 16 vCPUs (Intel Xeon).", "Our DFT code, r²SCAN single point with band energies (12 atoms, 80 k-points, bands at 4 k-points): 18 s on 4 vCPUs (Intel Xeon).", "Our DFT code, r²SCAN DFPT Γ-point phonons, permittivity and Born charges with their ground state (12 atoms, 120 k-points, 675-point k-mesh for the density and further k-points of its own for the field's response): 2.8 min on 16 vCPUs (AMD EPYC).", "pydefect, finite-size charge corrections, 22 runs: 2 to 7 s each on 4 vCPUs, summing to 71 s.", "Its runs, timed or not, include those on the perfect crystal, and the semilocal search for the defect's structures."]}}